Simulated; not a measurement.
{"formula": "Ca4Ti3O10", "space_group": "Pbca", "property": "Seebeck coefficient against doping and temperature", "of": {"carriers": "holes"}, "method": {"name": "Boltzmann equation at a constant relaxation time, on r²SCAN's bands with spin–orbit coupling", "program": "The DFT code and BoltzTraP2 26.3.1", "known_error": "In our only tests with gaps over 1 eV in r²SCAN, on three oxides and TiCoSb, whose gaps reach 2.2 eV, it fell short of all 14 measured coefficients, typically by a third. Our checks add no k-points between the lines that a note describes, so a value can occasionally be off by several times what they show, above all where many bands cross near an edge, as in a supercell."}, "notes": ["Each mass is that of one parabolic band with as many holes and the same conductivity or Seebeck coefficient.", "The values without an axis are for grains of all orientations side by side.", "While one sign of carrier conducts, the coefficient depends on how the relaxation time changes with energy, and not on its length. The second set of values has scattering in proportion to the density of states, which in doped crystals missed measurements by more, nearly always falling short, and sometimes had the wrong sign.", "Doping only moves the Fermi level in the static crystal's bands, which is crude at 10²¹ per cm³. Phonon drag and polarons are left out, and whether the crystal can be so doped or so heated isn't calculated.", "The remaining notes are on the crystal's structure and ground state.", "The gap in r²SCAN is typically 20 to 30% too narrow, by our tests."], "caution": "Some of these results are doubtful; see the notes after them.", "values": {"net_doping_per_cm3": [1e+18, 1e+19, 1e+20, 1e+21], "seebeck_coefficient_microvolt_per_K": {"300 K": [788, 590, 391, 192], "600 K": [838, 640, 441, 242], "900 K": [870, 672, 474, 275]}, "seebeck_coefficient_with_scattering_by_density_of_states_microvolt_per_K": {"300 K": [784, 586, 387, 188], "600 K": [823, 625, 426, 226], "900 K": [851, 653, 454, 255]}, "seebeck_coefficient_by_axis_microvolt_per_K": {"a": {"300 K": [782, 584, 385, 184], "600 K": [827, 629, 430, 231], "900 K": [858, 660, 461, 262]}, "b": {"300 K": [797, 599, 400, 200], "600 K": [846, 647, 449, 250], "900 K": [879, 680, 482, 283]}, "c": {"300 K": [null, null, null, null], "600 K": [null, null, null, null], "900 K": [null, null, null, null]}}, "conductivity_over_relaxation_time_1e18_per_ohm_m_s": {"300 K": [0.0043, 0.043, 0.43, 4.2], "600 K": [0.0036, 0.036, 0.36, 3.5], "900 K": [0.003, 0.03, 0.3, 2.9]}, "conductivity_over_relaxation_time_by_axis_1e18_per_ohm_m_s": {"a": {"300 K": [0.0072, 0.072, 0.72, 7.0], "600 K": [0.0056, 0.056, 0.56, 5.4], "900 K": [0.0044, 0.044, 0.44, 4.2]}, "b": {"300 K": [0.0052, 0.052, 0.52, 5.2], "600 K": [0.0047, 0.047, 0.47, 4.6], "900 K": [0.004, 0.04, 0.4, 3.9]}, "c": {"300 K": [null, null, null, null], "600 K": [null, null, null, null], "900 K": [null, null, null, null]}}, "fermi_level_below_the_valence_band_top_eV": {"300 K": [-0.18, -0.12, -0.06, 0.0], "600 K": [-0.41, -0.29, -0.17, -0.04], "900 K": [-0.65, -0.47, -0.3, -0.11]}, "conductivity_mass_in_electron_masses": {"300 K": [6.5, 6.5, 6.5, 6.7], "600 K": [7.8, 7.8, 7.8, 8.1], "900 K": [9.5, 9.5, 9.5, 9.8]}, "seebeck_mass_in_electron_masses": {"300 K": [9.8, 9.8, 9.7, 8.9], "600 K": [7.2, 7.2, 7.2, 6.9], "900 K": [6.2, 6.2, 6.2, 6.0]}, "highest_power_factor_over_relaxation_time_1e10_W_per_m_K2_s": {"300 K": 15, "600 K": 20, "900 K": 22}, "doping_at_that_power_factor_per_cm3": {"300 K": 1e+21, "600 K": 1e+21, "900 K": 1e+21}, "seebeck_coefficient_at_that_power_factor_microvolt_per_K": {"300 K": 192, "600 K": 242, "900 K": 275}, "gap_of_these_bands_eV": 2.86}, "structure": {"cell": {"a": 5.392, "b": 5.453, "c": 27.007}, "sites": [["Ca", "8c", 0.0056, 0.0391, 0.4304], ["Ca", "8c", 0.0073, 0.5408, 0.7949], ["Ti", "4a", 0, 0, 0], ["Ti", "8c", 0.0005, 0.0082, 0.8578], ["O", "8c", 0.0644, 0.5193, 0.2877], ["O", "8c", 0.0736, 0.5175, 0.5704], ["O", "8c", 0.2104, 0.7125, 0.1512], ["O", "8c", 0.2107, 0.7081, 0.8692], ["O", "8c", 0.2093, 0.7095, 0.9891]], "relaxed_in": "r²SCAN", "starting_structure": "a calculated one from the Materials Project"}, "ground_state": {"method": "r²SCAN", "program": "dft", "energy_above_hull_meV_per_atom": 7, "magnetic_order": "none"}, "notes_on_the_results": {"notes": ["The holes are so heavy that they may hop rather than move in bands, which the calculation assumes.", "The bands have a gap of 2.86 eV, against a gap of 2.87 eV without spin–orbit coupling.", "The sums count the calculated bands' states within 1.2 eV of the band edges, with BoltzTraP2's limit on the Fermi function's argument (fd._FD_XMAX) set to 60. For the second set, our script finds the mean squared velocity at each energy in bins of 0.005 meV, on up to eight randomly shifted k-meshes.", "BoltzTraP2 interpolated the bands from 522 k-points that symmetry leaves distinct, and misses further points near the edges by about 2 meV. The crystal's lattice planes lie up to 27.0 Å apart, so each k-point near a band edge was put on a line of 16 across the zone, at right angles to those planes. As a check, the sums were repeated with lines of half as many, and with a Fourier series that is smoother from one line to the next, each time with other random shifts. That changes the given tables of Seebeck coefficients and conductivities by 5% or less, with a coefficient's size taken as at least 86 μV/K and at most 500. Any that it changes by over 5%, or doesn't give, is null, as is an axis's coefficient wherever its conductivity is. So is any mass or power factor that rests on one, or itself changes by over 10%, or whose best doping isn't settled.", "The highest power factor is sought among the dopings of 10¹⁷ to 10²¹ per cm³ that give the coefficient the carriers' own sign, and leave the Fermi level within 0.5 eV of the gap. At 300, 600 and 900 K it is still rising at one of those limits."]}, "run_times": {"this_property": ["r²SCAN+SOC single point with band energies, 4 runs (68 atoms, 18 k-points): from 1.9 min (bands at 18 k-points) to 3.4 min (bands at 41 k-points) on 16 vCPUs (AMD EPYC), summing to 11 min.", "r²SCAN+SOC single point with band energies, 6 runs (68 atoms, 18 k-points): from 3.6 min (bands at 72 k-points) to 11 min (bands at 73 k-points) on 16 vCPUs (Intel Xeon), summing to 49 min.", "BoltzTraP2, band interpolation and Boltzmann transport, 3 runs (68 atoms, 62 bands): from 73 s (290 irreducible k-points) to 4.7 min (522 irreducible k-points) on 4 vCPUs (Intel Xeon), summing to 9.1 min.", "Together these used 17 vCPU-hours."]}}